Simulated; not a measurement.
{"formula": "Ho2S3", "space_group": "Pnma", "property": "relaxed structure and formation energy", "method": {"name": "r²SCAN", "program": "our DFT code", "known_error": "On compounds of trivalent lanthanides with 4f in the core in our tests, it missed measured volumes by 1.5% and five formation enthalpies by 0.1 eV per atom on average. Its competing phases and elements may have used one too. Put on one zero, their energies agreed within 0.13 meV per atom in nine of ten, but about one magnetic run in fifty ended in another state."}, "notes": ["A learned potential took the relaxation's first steps, and DFT finished it. No distortion of lower symmetry was looked for, except any that an order of spins or orbitals brings, so the crystal may be unstable against one.", "The hull is built from a list of measured and predicted phases of these elements, in the same method. Most of those were relaxed by a learned potential and then loosely by DFT, which in a few left the potential's cell as it was.", "A label such as Ho1 counts that element's sites, in the structure's order.", "The formation energy is relative to hcp Ho (taken without spin, though weak 5d moments would lower that metal by about 20 meV per atom in r²SCAN with 4f frozen) and orthorhombic S₈.", "A real form can lie above another if it is made at high pressure or temperature. DFT can also misrank two forms, as r²SCAN puts rutile above anatase, and hcp Co above bcc.", "Ho is calculated as trivalent, with its 4f electrons held in the core, so their moment and levels are left out. Its PAW file is pslibrary's, regenerated with an added f projector that was set by agreement with VASP.", "Holding 4f in the core leaves false steps in formation energy from one lanthanide to the next. The energy above the hull mostly cancels these steps. A frozen 4f shell overstates the lanthanides' contraction. In our r²SCAN tests against measured cells, insulators' volumes were typically 2% too large with Pr or Nd and 1 to 2% too small with Dy to Tm, against 0.5% too large with Y, La or Lu."], "structure": {"cell": {"a": 10.563, "b": 3.839, "c": 10.436}, "sites": [["Ho", "4c", 0.0103, 0.25, 0.1867], ["Ho", "4c", 0.1918, 0.25, 0.5039], ["S", "4c", 0.119, 0.25, 0.9443], ["S", "4c", 0.273, 0.25, 0.1949], ["S", "4c", 0.4539, 0.25, 0.873]], "relaxed_in": "r²SCAN", "before_relaxation": {"source": "a calculated one from the Materials Project", "space_group": "Pnma", "cell": {"a": 10.558, "b": 3.837, "c": 10.446}, "sites": [["Ho", "4c", 0.0103, 0.25, 0.1869], ["Ho", "4c", 0.192, 0.25, 0.5042], ["S", "4c", 0.1187, 0.25, 0.9445], ["S", "4c", 0.2729, 0.25, 0.1948], ["S", "4c", 0.454, 0.25, 0.8731]]}}, "values": {"formation_energy_eV_per_atom": -2.397, "energy_above_hull_meV_per_atom": 14, "band_gap_eV": 0.91, "gap_is_direct": true, "least_direct_gap_eV": 0.91, "density_g_per_cm3": 6.69, "volume_Å3_per_atom": 21.16, "magnetic_order_without_4f_moments": "none", "dimensions_of_bonding": 3, "is_polar": false, "nearest_neighbours_Å": {"Ho–S": 2.72}, "neighbours": {"Ho1": "7 S at 2.72 to 2.79 Å", "Ho2": "8 S (7 at 2.79 to 2.84 and 1 at 3.34 Å)", "S1": "5 Ho (2 at 2.72, 1 at 2.78 and 2 at 2.84 Å)", "S2": "5 Ho (1 at 2.78, 3 at 2.79 and 1 at 3.34 Å)", "S3": "5 Ho (2 at 2.76, 2 at 2.81 and 1 at 2.82 Å)"}, "shortest_distances_of_other_pairs_Å": {"Ho–Ho": 3.83}, "lowest_mixture_of_other_formulas": [{"formula": "Ho15S22", "space_group": "C2/m", "share_of_atoms": 0.925, "formation_energy_eV_per_atom": -2.397, "structure_is_by_analogy": true}, {"formula": "HoS2", "space_group": "C2/m", "share_of_atoms": 0.075, "formation_energy_eV_per_atom": -2.007, "structure_is_from": "OQMD"}], "energy_above_that_mixture_meV_per_atom": -30}, "measured": ["Measured on Ho2S3 (monoclinic, P21/m): band gap 2.58 eV.", "Measured on Ho2S3 (monoclinic, P21/m): density 5.92 g/cm³."], "notes_on_the_results": {"notes": ["Through its 7 S, Ho1 shares faces with 2 Ho, edges with 8 Ho, and corners with 6 Ho. Through its 8 S, Ho2 shares faces with 4 Ho, edges with 6 Ho, and corners with 8 Ho.", "The crystal lies 14 meV per atom above another structure of this formula, one built by analogy with a form of Tm₂S₃, in space group Ia-3. That structure has a formation energy of −2.411 eV per atom and 25.1 Å³ per atom, and is listed with 40 atoms in its primitive cell. On its own mesh of k-points, that structure's gap is 2.6 eV in r²SCAN.", "The relaxed crystal is itself among the listed phases, one from the Materials Project, and the Materials Project or the COD lists a sample in its space group.", "No moments survive from a start with parallel spins.", "The band gap is direct, at Γ.", "At its size, the gap in r²SCAN is typically 20 to 40% too narrow, by our tests, and can be under half the real one."]}, "run_times": {"relaxation_and_ground_state": ["The learned potential PET-OMat, first guess at the structure, which DFT may not use (20 atoms): 11 s on 4 vCPUs (Intel Xeon).", "Our DFT code, r²SCAN single point, 3 runs (20 atoms): from 24 s (24 k-points, spin-polarised) to 33 s (96 k-points) on 4 vCPUs (AMD EPYC), summing to 87 s.", "Our DFT code, r²SCAN relaxation (20 atoms, 40 k-points, 5 steps): 16 s on 16 vCPUs (AMD EPYC).", "Our DFT code, r²SCAN single point with band energies (20 atoms, 72 k-points, bands at 87 k-points): 19 s on 16 vCPUs (AMD EPYC).", "Our DFT code, r²SCAN single point with band energies (20 atoms, 72 k-points, bands at 4 k-points): 25 s on 4 vCPUs (AMD EPYC).", "Together these used 18 vCPU-minutes."]}}